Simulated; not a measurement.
{"material": "amorphous Si₀.₇Mg₀.₃O₁.₇ on monolayer MoS₂", "family": "amorphous insulators on monolayer channels", "design": {"channel": "MoS2", "host": "Si", "guest": "Mg", "share": 0.3, "nitrogen": 0}, "what": "one periodic stack of amorphous Si₀.₇Mg₀.₃O₁.₇ and monolayer MoS₂, with two interfaces", "formula": "Mg15Mo12H8O89S24Si35", "method": "A stack is periodic, with one perfect trigonal prismatic sheet of 12 formula units between the two faces of a film of the insulator. The film was melted and quenched alone by the learned potential PET-MAD, with every mass set to 25 u, and four hydrogens on each face, which extra anions balance (two H₂O in an oxide). Restraints kept it within 21 Å, the anions apart, and each hydrogen on an anion near its face. That potential, with D3's dispersion, laid the sheet on the film and set the stack's height. Then r²SCAN+rVV10 relaxed its atoms for up to about eight steps at Γ, and r²SCAN at one other k-point lined up the sheet and the film's middle by the potentials at their atoms. The insulator's edges are medians over 6 cells of the glass alone, which PET-MAD quenched and r²SCAN relaxed. They are from PBE0 with 1/ε∞ of exact exchange, in one snapshot of PET-MAD's zero-point and 300 K vibrations. The sheet is cut from the 2H crystal, as r²SCAN+rVV10 relaxes that. Its edges are the free sheet's in HSE06, each moved as spin–orbit coupling moves r²SCAN's. The code is our DFT code, but for the crystal, the spin–orbit shifts and the glass's ε∞, which are VASP's.", "check_against_measurements": {"summary": "This method failed its check, against 20 barriers for holes by photoemission on MoS₂ and WS₂ of one or more layers. A change of insulator was 1.31 eV off (root mean square), where 0.5 was allowed and predicting no change gives 1.28. The values were 1.0 eV off, and the worst, one each of TiO₂ and ZnO, 2.5 eV. Three changes of channel on silica were 0.95 eV off, against 0.57. Six conduction edges by internal photoemission were from 0.4 eV too low to 1.4 eV too high. These figures are from before hydrogen was tethered to the anions in the melt. The channel's gap, which the barrier for electrons subtracts, is unchecked, as are the density, the permittivity and the bonds.", "properties": {}}, "caveats": ["The barriers rest on the dipoles of the film's faces, which the potential and the assumed amount of hydrogen set, and the standard errors leave that out. The potential feels no long-range field, and nothing keeps a film unpolarised. So a stack's barriers are for the film's middle, between faces whose own can differ by 2 eV. An insulator that is grown on a sheet may meet it quite differently, and its screening of the sheet's gap isn't included.", "A stack has a gap if r²SCAN gives it over 0.3 eV at its one k-point. The others are averaged in, and the mean is unsound if they are the majority.", "By our own rule, a cell is partly crystallised if its cations' strongest Bragg peak is over half a perfect crystal's. Glassy ones have 0.15 to 0.4 of it, and some lie between.", "The hybrid's gaps of these glasses can miss those of real films by about 2 eV either way. Silica's is 9.9 eV against a measured 8.9 (Afanas'ev and Stesmans, 2000).", "The quick quench leaves defects in some films, such as molecules of water, or silicon with under four anions."], "against_photoemission": "This very pair wasn't compared. In the check's SiO₂ on monolayer MoS₂, the insulator's conduction edge over the channel's valence edge is 1.41 eV above one group's measured value. In the check's SiO₂ on multilayer MoS₂, the insulator's conduction edge over the channel's valence edge is 0.97 eV above one group's measured value. This design may miss by another amount.", "this_stack": {"electron_barrier_ev": 2.874, "hole_barrier_ev": 3.481, "r2scan_gap_at_one_k_point_ev": 2.124}, "mean_of_all_stacks": {"electron_barrier_ev": 2.945, "hole_barrier_ev": 3.411, "percent_with_a_gap": 100.0}, "partly_crystallised": false, "strongest_bragg_peak_of_the_cations": 0.158, "closest_pair_across_without_hydrogen": {"atoms": "S–O", "angstrom": 2.93}, "hydrogens_on_no_anion": 0, "oxygens_with_two_or_more_hydrogens": 1, "silicons_with_under_four_anions": 0, "quench_ps": 14.1, "structure_from_learned_potential": {"lattice_angstrom": [[11.0, 0.0, 0.0], [-5.5, 9.526, 0.0], [0.0, 0.0, 27.783]], "sites_fractional": [["Mo", 0.1542, 0.6631, 0.0692], ["S", 0.8211, 0.331, 0.0157], ["S", 0.8208, 0.3298, 0.1262], ["Mo", 0.3205, 0.9961, 0.0689], ["S", 0.9868, 0.6626, 0.0136], ["S", 0.9889, 0.6655, 0.1255], ["Mo", 0.1534, 0.1629, 0.0687], ["S", 0.8212, 0.8301, 0.0129], ["S", 0.8207, 0.8303, 0.1247], ["Mo", 0.3215, 0.4979, 0.0684], ["S", 0.9869, 0.164, 0.0131], ["S", 0.9867, 0.1616, 0.1252], ["Mo", 0.4882, 0.8295, 0.0687], ["S", 0.153, 0.496, 0.0132], ["S", 0.1562, 0.4979, 0.1252], ["Mo", 0.4867, 0.3298, 0.069], ["S", 0.1538, 0.9961, 0.0128], ["S", 0.154, 0.997, 0.1248], ["Mo", 0.6539, 0.6639, 0.0689], ["S", 0.3207, 0.3299, 0.0127], ["S", 0.3191, 0.3315, 0.1239], ["Mo", 0.8204, 0.996, 0.0689], ["S", 0.4883, 0.6638, 0.0126], ["S", 0.4876, 0.6637, 0.1246], ["Mo", 0.6537, 0.1621, 0.0699], ["S", 0.3209, 0.8295, 0.0129], ["S", 0.3219, 0.8302, 0.1248], ["Mo", 0.821, 0.4977, 0.0703], ["S", 0.4882, 0.1632, 0.0133], ["S", 0.4864, 0.1626, 0.1251], ["Mo", 0.9872, 0.83, 0.069], ["S", 0.6546, 0.4966, 0.0136], ["S", 0.6526, 0.4976, 0.1253], ["Mo", 0.9884, 0.33, 0.07], ["S", 0.6545, 0.9973, 0.0131], ["S", 0.654, 0.9949, 0.1252], ["Si", 0.5561, 0.7422, 0.3728], ["O", 0.5987, 0.7931, 0.6229], ["Si", 0.4408, 0.3092, 0.8629], ["O", 0.1408, 0.0157, 0.6091], ["O", 0.0162, 0.2863, 0.4354], ["Si", 0.6875, 0.4304, 0.3756], ["O", 0.1607, 0.1805, 0.6835], ["O", 0.2225, 0.0975, 0.7737], ["Mg", 0.9811, 0.5524, 0.6153], ["Mg", 0.873, 0.3406, 0.4294], ["Si", 0.1762, 0.1534, 0.3471], ["Si", 0.9627, 0.2912, 0.5635], ["Mg", 0.5388, 0.6333, 0.678], ["O", 0.1045, 0.7268, 0.6568], ["O", 0.4137, 0.8165, 0.5659], ["O", 0.5394, 0.3126, 0.3917], ["O", 0.8581, 0.0066, 0.6412], ["O", 0.2203, 0.391, 0.7434], ["Si", 0.675, 0.2092, 0.6154], ["O", 0.0273, 0.9675, 0.5224], ["Si", 0.9014, 0.8788, 0.4868], ["O", 0.9078, 0.3998, 0.7308], ["O", 0.564, 0.2967, 0.8914], ["O", 0.9169, 0.7425, 0.3514], ["O", 0.9765, 0.5424, 0.4595], ["Si", 0.5802, 0.2876, 0.5283], ["O", 0.1348, 0.2172, 0.2322], ["O", 0.9121, 0.1493, 0.5348], ["O", 0.6908, 0.5072, 0.3247], ["O", 0.2972, 0.0382, 0.6887], ["O", 0.2532, 0.8781, 0.7671], ["O", 0.3287, 0.4426, 0.6563], ["O", 0.8534, 0.8082, 0.591], ["O", 0.835, 0.5202, 0.6617], ["O", 0.6818, 0.2441, 0.6719], ["Si", 0.314, 0.0363, 0.7464], ["O", 0.2734, 0.6138, 0.3123], ["O", 0.5885, 0.1527, 0.511], ["O", 0.1792, 0.7392, 0.3776], ["O", 0.2287, 0.6962, 0.4965], ["Mg", 0.3922, 0.4363, 0.5086], ["Si", 0.0632, 0.5848, 0.5094], ["Mg", 0.8782, 0.1067, 0.4644], ["O", 0.0228, 0.6551, 0.5538], ["O", 0.6257, 0.7418, 0.423], ["O", 0.5223, 0.7291, 0.2662], ["Mg", 0.9689, 0.0864, 0.2625], ["O", 0.7847, 0.8959, 0.847], ["O", 0.8755, 0.0492, 0.7666], ["O", 0.9183, 0.9595, 0.4364], ["O", 0.0907, 0.6487, 0.8235], ["O", 0.2549, 0.6564, 0.8983], ["O", 0.365, 0.0044, 0.3135], ["Si", 0.2251, 0.6899, 0.6681], ["Si", 0.2818, 0.333, 0.7025], ["O", 0.9294, 0.6189, 0.272], ["Si", 0.7846, 0.3916, 0.6991], ["O", 0.4976, 0.3648, 0.8088], ["O", 0.7744, 0.972, 0.2531], ["O", 0.4342, 0.7831, 0.3796], ["Mg", 0.8926, 0.9005, 0.3696], ["O", 0.7256, 0.4298, 0.5083], ["O", 0.0182, 0.0498, 0.3266], ["Mg", 0.9194, 0.7166, 0.6925], ["O", 0.7878, 0.5535, 0.9016], ["Mg", 0.3809, 0.2213, 0.4348], ["O", 0.0499, 0.1051, 0.8412], ["O", 0.4595, 0.6307, 0.737], ["O", 0.4468, 0.2891, 0.5069], ["O", 0.1812, 0.2973, 0.3637], ["O", 0.8066, 0.3858, 0.837], ["Si", 0.2324, 0.4453, 0.6103], ["O", 0.354, 0.4517, 0.2637], ["Si", 0.7471, 0.5632, 0.4769], ["O", 0.4765, 0.1505, 0.7588], ["O", 0.4041, 0.265, 0.2212], ["Si", 0.505, 0.8713, 0.6145], ["Si", 0.5623, 0.0655, 0.461], ["Si", 0.6896, 0.8262, 0.2788], ["O", 0.0392, 0.4366, 0.5335], ["Si", 0.1764, 0.5798, 0.8491], ["O", 0.4201, 0.428, 0.89], ["Si", 0.8265, 0.6502, 0.3054], ["Mg", 0.9885, 0.0525, 0.5809], ["Si", 0.1767, 0.3646, 0.4155], ["O", 0.7416, 0.7311, 0.6774], ["O", 0.1784, 0.5555, 0.6285], ["O", 0.8302, 0.4185, 0.3748], ["O", 0.6937, 0.8512, 0.3403], ["Mg", 0.8963, 0.5096, 0.7819], ["O", 0.2884, 0.1998, 0.3022], ["Si", 0.4021, 0.5894, 0.2947], ["O", 0.7219, 0.1326, 0.4399], ["O", 0.4499, 0.6655, 0.498], ["Si", 0.6086, 0.7222, 0.4804], ["O", 0.2202, 0.6284, 0.7216], ["O", 0.6109, 0.5784, 0.4938], ["Si", 0.1564, 0.0292, 0.6659], ["O", 0.1019, 0.8943, 0.8354], ["O", 0.5941, 0.2771, 0.5867], ["Si", 0.7318, 0.3908, 0.8897], ["O", 0.6857, 0.4135, 0.7416], ["O", 0.7461, 0.5545, 0.4193], ["Mg", 0.9398, 0.047, 0.7059], ["O", 0.4281, 0.3397, 0.7164], ["O", 0.8805, 0.7208, 0.4851], ["O", 0.6021, 0.0399, 0.6117], ["O", 0.0809, 0.2968, 0.6024], ["O", 0.5039, 0.9027, 0.4782], ["Si", 0.1658, 0.0632, 0.8294], ["Si", 0.8873, 0.0487, 0.8225], ["Si", 0.5225, 0.3168, 0.7565], ["O", 0.3879, 0.8109, 0.6572], ["O", 0.218, 0.528, 0.4039], ["Si", 0.7716, 0.8373, 0.6325], ["O", 0.3266, 0.4807, 0.5651], ["Si", 0.2678, 0.661, 0.3683], ["Mg", 0.0365, 0.8362, 0.5706], ["O", 0.4328, 0.0583, 0.4322], ["O", 0.4818, 0.5919, 0.3454], ["O", 0.7697, 0.7363, 0.2736], ["O", 0.2236, 0.0828, 0.3884], ["O", 0.2888, 0.3532, 0.4497], ["Si", 0.1018, 0.7866, 0.795], ["O", 0.9651, 0.7043, 0.7618], ["Si", 0.2895, 0.2837, 0.2529], ["Mg", 0.2988, 0.9519, 0.3822], ["Si", 0.3918, 0.773, 0.5102], ["O", 0.2848, 0.5803, 0.8104], ["O", 0.8407, 0.2988, 0.5956], ["O", 0.7433, 0.8557, 0.5041], ["O", 0.0204, 0.9216, 0.6955], ["O", 0.8485, 0.1598, 0.8489], ["Si", 0.8917, 0.3122, 0.8655], ["O", 0.3023, 0.1549, 0.8634], ["Si", 0.3019, 0.5636, 0.7526], ["Mg", 0.9717, 0.6282, 0.3947], ["O", 0.8131, 0.3166, 0.9155], ["O", 0.0574, 0.4211, 0.8633], ["H", 0.4494, 0.3294, 0.1952], ["H", 0.3335, 0.9403, 0.2868], ["H", 0.3585, 0.0872, 0.3036], ["H", 0.8892, 0.529, 0.2566], ["H", 0.3429, 0.743, 0.8968], ["H", 0.3931, 0.4824, 0.8701], ["H", 0.7996, 0.8906, 0.8809], ["H", 0.7256, 0.5762, 0.9187]]}, "structure_after_r2scan": {"lattice_angstrom": [[11.0, 0.0, 0.0], [-5.5, 9.526, 0.0], [0.0, 0.0, 27.783]], "sites_fractional": [["Mo", 0.1172, 0.6619, 0.0738], ["S", 0.7837, 0.3306, 0.0189], ["S", 0.7835, 0.3281, 0.1305], ["Mo", 0.2837, 0.9951, 0.0732], ["S", 0.9504, 0.662, 0.0179], ["S", 0.9518, 0.6632, 0.1305], ["Mo", 0.1171, 0.1623, 0.0735], ["S", 0.7841, 0.8287, 0.0176], ["S", 0.7838, 0.8291, 0.1301], ["Mo", 0.2838, 0.4957, 0.073], ["S", 0.9502, 0.1627, 0.0174], ["S", 0.9505, 0.1616, 0.1299], ["Mo", 0.4508, 0.8289, 0.0734], ["S", 0.116, 0.495, 0.0173], ["S", 0.1181, 0.4956, 0.1299], ["Mo", 0.4499, 0.328, 0.0732], ["S", 0.1165, 0.9951, 0.0173], ["S", 0.118, 0.9963, 0.1299], ["Mo", 0.6169, 0.6626, 0.0738], ["S", 0.2834, 0.3283, 0.0169], ["S", 0.2838, 0.3296, 0.1289], ["Mo", 0.7838, 0.9955, 0.0736], ["S", 0.4512, 0.6626, 0.0171], ["S", 0.4497, 0.662, 0.1297], ["Mo", 0.6171, 0.1617, 0.0736], ["S", 0.2835, 0.8281, 0.0173], ["S", 0.2843, 0.8291, 0.1297], ["Mo", 0.7843, 0.4963, 0.0746], ["S", 0.4507, 0.1617, 0.0169], ["S", 0.4502, 0.1607, 0.129], ["Mo", 0.9507, 0.8289, 0.0739], ["S", 0.618, 0.4961, 0.0179], ["S", 0.6157, 0.4952, 0.13], ["Mo", 0.9506, 0.329, 0.074], ["S", 0.6177, 0.9958, 0.0172], ["S", 0.6171, 0.9951, 0.1299], ["Si", 0.5675, 0.7451, 0.3716], ["O", 0.6104, 0.7923, 0.6198], ["Si", 0.4472, 0.3007, 0.8634], ["O", 0.1537, 0.0163, 0.6075], ["O", 0.0273, 0.2907, 0.4328], ["Si", 0.6986, 0.433, 0.3733], ["O", 0.1714, 0.1796, 0.6811], ["O", 0.2274, 0.0953, 0.7718], ["Mg", 0.9853, 0.5535, 0.6135], ["Mg", 0.8829, 0.3435, 0.4263], ["Si", 0.187, 0.1577, 0.3451], ["Si", 0.972, 0.294, 0.5613], ["Mg", 0.5506, 0.6431, 0.6788], ["O", 0.1144, 0.7266, 0.6538], ["O", 0.425, 0.8179, 0.5634], ["O", 0.551, 0.3122, 0.3887], ["O", 0.8746, 0.0003, 0.6341], ["O", 0.2255, 0.3892, 0.7415], ["Si", 0.6844, 0.2091, 0.6145], ["O", 0.0296, 0.9654, 0.5236], ["Si", 0.9059, 0.8779, 0.4869], ["O", 0.9132, 0.3994, 0.7323], ["O", 0.5653, 0.2751, 0.8898], ["O", 0.926, 0.7452, 0.3502], ["O", 0.9855, 0.5442, 0.4577], ["Si", 0.59, 0.2871, 0.5272], ["O", 0.1454, 0.2178, 0.2305], ["O", 0.9235, 0.1536, 0.532], ["O", 0.7004, 0.5117, 0.3229], ["O", 0.3083, 0.037, 0.6879], ["O", 0.2584, 0.8757, 0.7667], ["O", 0.3368, 0.4425, 0.6551], ["O", 0.8532, 0.775, 0.5915], ["O", 0.8429, 0.5191, 0.662], ["O", 0.692, 0.2436, 0.671], ["Si", 0.3207, 0.0341, 0.7459], ["O", 0.2839, 0.6201, 0.3114], ["O", 0.5994, 0.1526, 0.51], ["O", 0.1913, 0.7448, 0.3768], ["O", 0.2384, 0.6988, 0.4944], ["Mg", 0.4022, 0.4352, 0.5068], ["Si", 0.0732, 0.5871, 0.5074], ["Mg", 0.8905, 0.1124, 0.4619], ["O", 0.032, 0.6558, 0.5517], ["O", 0.6365, 0.7429, 0.4218], ["O", 0.5329, 0.7333, 0.2653], ["Mg", 0.9785, 0.0885, 0.2608], ["O", 0.7853, 0.8957, 0.8408], ["O", 0.8786, 0.0493, 0.7613], ["O", 0.9253, 0.9609, 0.4367], ["O", 0.0943, 0.6485, 0.824], ["O", 0.2636, 0.6535, 0.897], ["O", 0.3897, 0.0183, 0.3133], ["Si", 0.2342, 0.6884, 0.6653], ["Si", 0.2894, 0.3323, 0.7012], ["O", 0.9366, 0.6216, 0.2692], ["Si", 0.7917, 0.3902, 0.6994], ["O", 0.5032, 0.3618, 0.8096], ["O", 0.7828, 0.977, 0.2522], ["O", 0.4469, 0.7879, 0.3784], ["Mg", 0.905, 0.9047, 0.3691], ["O", 0.7351, 0.4298, 0.5074], ["O", 0.0283, 0.0532, 0.3254], ["Mg", 0.9268, 0.716, 0.6913], ["O", 0.7775, 0.5309, 0.9114], ["Mg", 0.3936, 0.2251, 0.4325], ["O", 0.0513, 0.1037, 0.837], ["O", 0.4653, 0.6296, 0.7372], ["O", 0.4561, 0.2877, 0.5056], ["O", 0.1924, 0.3021, 0.3615], ["O", 0.8133, 0.3894, 0.8396], ["Si", 0.2426, 0.4451, 0.6086], ["O", 0.3585, 0.4564, 0.2626], ["Si", 0.7561, 0.5625, 0.4755], ["O", 0.4822, 0.1485, 0.7593], ["O", 0.4201, 0.2812, 0.2199], ["Si", 0.5164, 0.8705, 0.612], ["Si", 0.5729, 0.0675, 0.4594], ["Si", 0.7004, 0.8307, 0.2777], ["O", 0.0502, 0.4393, 0.5316], ["Si", 0.1806, 0.5782, 0.8482], ["O", 0.4395, 0.4201, 0.8951], ["Si", 0.8368, 0.6543, 0.3036], ["Mg", 0.0168, 0.0735, 0.5791], ["Si", 0.1883, 0.3689, 0.4134], ["O", 0.7529, 0.7408, 0.6786], ["O", 0.1875, 0.5545, 0.6258], ["O", 0.8434, 0.4244, 0.3716], ["O", 0.7049, 0.854, 0.3392], ["Mg", 0.8956, 0.5082, 0.7827], ["O", 0.2991, 0.2045, 0.3005], ["Si", 0.4114, 0.5942, 0.2937], ["O", 0.7322, 0.1366, 0.4379], ["O", 0.4568, 0.6642, 0.4958], ["Si", 0.6159, 0.7199, 0.479], ["O", 0.2266, 0.6264, 0.7188], ["O", 0.6181, 0.5758, 0.4916], ["Si", 0.1688, 0.0291, 0.6644], ["O", 0.1041, 0.8931, 0.834], ["O", 0.6025, 0.276, 0.5858], ["Si", 0.7324, 0.3757, 0.8929], ["O", 0.6906, 0.4109, 0.7416], ["O", 0.7544, 0.5533, 0.4179], ["Mg", 0.9419, 0.0347, 0.7016], ["O", 0.4342, 0.3383, 0.7166], ["O", 0.8883, 0.7216, 0.4831], ["O", 0.6134, 0.0396, 0.6106], ["O", 0.0903, 0.2961, 0.6], ["O", 0.515, 0.9039, 0.4758], ["Si", 0.1681, 0.0616, 0.8271], ["Si", 0.8901, 0.0491, 0.8172], ["Si", 0.5275, 0.3147, 0.757], ["O", 0.3989, 0.8072, 0.6548], ["O", 0.2306, 0.533, 0.4027], ["Si", 0.7824, 0.83, 0.6287], ["O", 0.337, 0.4784, 0.5636], ["Si", 0.2798, 0.6666, 0.3675], ["Mg", 0.044, 0.8347, 0.5705], ["O", 0.4429, 0.0614, 0.4314], ["O", 0.4914, 0.5948, 0.3441], ["O", 0.7821, 0.7423, 0.272], ["O", 0.2343, 0.0868, 0.3864], ["O", 0.2988, 0.355, 0.4477], ["Si", 0.1061, 0.7848, 0.7943], ["O", 0.97, 0.7025, 0.7609], ["Si", 0.2999, 0.2897, 0.2515], ["Mg", 0.3122, 0.9579, 0.38], ["Si", 0.4019, 0.7744, 0.5076], ["O", 0.2842, 0.5774, 0.8081], ["O", 0.8502, 0.2997, 0.5942], ["O", 0.7478, 0.8512, 0.5047], ["O", 0.0329, 0.9202, 0.6937], ["O", 0.8531, 0.1622, 0.8426], ["Si", 0.8976, 0.3096, 0.8647], ["O", 0.3021, 0.1524, 0.8621], ["Si", 0.3062, 0.5617, 0.751], ["Mg", 0.9835, 0.6328, 0.3931], ["O", 0.8169, 0.3007, 0.9156], ["O", 0.0629, 0.4198, 0.8634], ["H", 0.4898, 0.3654, 0.2042], ["H", 0.3896, 0.9662, 0.2856], ["H", 0.3811, 0.0987, 0.3022], ["H", 0.9076, 0.5252, 0.263], ["H", 0.3489, 0.7424, 0.8954], ["H", 0.3998, 0.4728, 0.8816], ["H", 0.8052, 0.8803, 0.8731], ["H", 0.7084, 0.5434, 0.9287]]}, "definitions": "The barrier for holes is the channel's valence edge less the insulator's, and that for electrons is the insulator's conduction edge less the channel's. By our own rule, the glass's valence edge passes over one filled level for every 20 anions, which in oxides usually puts it 0.2 to 0.7 eV under the highest, and with nitrogen can put it further. Its conduction edge passes over up to as many empty levels that are spread over fewer than ten atoms.", "run_times": ["r²SCAN and HSE06 on the channel in our DFT code, 2 runs (3 to 12 atoms): 8 to 30 s each on 16 vCPUs (AMD EPYC, Intel Xeon).", "melt, quench and vibrations of the glass with PET-MAD, 6 runs (119 atoms): 2,478 to 2,575 s each on 4 vCPUs (AMD EPYC).", "r²SCAN relaxation of the glass in our DFT code, 6 runs (119 atoms): 84 to 289 s each on 16 vCPUs (AMD EPYC).", "levels of the glass in our DFT code, once with HSE06 and twice with dielectric-dependent PBE0, 6 runs (119 atoms): 257 to 471 s each on 16 vCPUs (AMD EPYC, Intel Xeon).", "melt and quench of the film with PET-MAD, 16 runs (147 atoms): 1,114 to 2,959 s each on 4 vCPUs (AMD EPYC, Intel Xeon).", "relaxation of the sheet on the film with PET-MAD and D3, 16 runs (183 atoms): 528 to 905 s each on 4 vCPUs (AMD EPYC).", "r²SCAN+rVV10 relaxation of the stack in our DFT code, 16 runs (183 atoms): 61 to 139 s each on 16 vCPUs (AMD EPYC)."]}